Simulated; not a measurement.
{"property": "capture of carriers at a defect's level", "host": "α-quartz SiO₂", "formula": "SiO2", "space_group": "P3_221", "defect": "Ga on a site of Si", "symbol": "Ga_Si", "level": "(+1/0)", "series": ["Capture at the levels of Ga_Si in α-quartz SiO₂", "Capture at the (+1/0) level of Ga_Si in α-quartz SiO₂, alone and with a neighbouring defect", "Capture at the (+1/0) level of defects on a site of Si in α-quartz SiO₂", "Capture at the (+1/0) level of Ga on a cation's site, in several hosts"], "method": "Every value is calculated by DFT, and not measured, in our plane-wave PAW DFT code. Each is under its method's name: the screened hybrid HSE06; DD-r²SCAN, which is r²SCAN with a share of 1/ε∞ = 0.417 of unscreened exact exchange; the middle-range hybrid HISS; or plain r²SCAN, whose gap is too narrow. The cell has 144 sites, on r²SCAN's lattice, with one mean-value k-point and smooth cutoffs centred on 510 eV (HSE06 and HISS) and 540 eV (DD-r²SCAN and r²SCAN). Each charge's start came from a search of many sites, shapes and spins in r²SCAN and HSE06, on an earlier build. HSE06 relaxed those starts. To find two states that a downhill path joins, one charge's structure is then given the other charge and relaxed. Each method relaxed both states at those spins, and followed each along the line through the minima, with closed shells kept unpolarised. Lower electronic states were searched for at both minima's structures, and not at the other points. The points take a looser SCF tolerance than the default, which moved a test's energy by under 0.2 meV. Where the carrier leaves its orbital on the defect, the difference of the two curves is extended as a straight line. Levels have Kumagai and Oba's correction (Phys. Rev. B 89, 195205), and count from that method's own band edges. The ions beyond the cell are added, as a second vibration that a point charge displaces, to the relaxation energies, Huang–Rhys factors, light, barriers and cross-sections. Cross-sections follow Alkauskas, Yan and Van de Walle (Phys. Rev. B 90, 075202), on each method's anharmonic curves. All take HSE06's electron–phonon coupling with the bands within 26 meV of the edge, uncorrected for the cell's charge, and a point charge's Sommerfeld factor at HSE06's harmonic mean mass. That analysis is by our own code. There is no spin–orbit coupling, dispersion term, vibrational entropy or narrowing of the gap by vibrations.", "lab_check": {"result": "This kind missed most of the marks that were set before it was compared with measurements. Only its levels passed. The figures are HSE06's, mostly for Si, Ge and GaN, and no gate oxide or silicon nitride was checked.", "levels": "Passed in HSE06 and DD-r²SCAN, and missed in the other two. 55 of 57 were found, and missed by 0.13 eV on average (10% of the gap), and by up to 0.67. DD-r²SCAN's missed by 0.13, HISS's by 0.18 and r²SCAN's by 0.28. Differences within a host missed by 0.14 eV, which is 90% of their mean size, though those over 0.2 eV had the right sign in 93% of pairs. The only three in oxides (Ga₂O₃ and ZnO) were all about 0.4 eV too shallow (34 to 71% of their depth). HSE06's gaps of GaN and AlN are 8% too narrow, and the other hybrids' 5 to 16% too wide. Oxides' gaps may be further off.", "relaxation_energies": "Missed. 20 were too large by 0.17 eV on average (53% of the measured mean), as an offset and not a factor, and the other hybrids' were larger still. In GaN about 0.07 eV of that comes from how the measured ones are defined. Changes within a host were good to 28%, and those over 0.1 eV had the right sign in 96% of pairs. Ten phonon energies were 37% too low, largely as they leave out the ions beyond the cell.", "light": "Missed. All 16 energies were too low, by 0.45 eV on average (17%; DD-r²SCAN's missed by 12% and HISS's by 11%) and by up to 1.3 in ZnO, though changes over 0.2 eV within a host all had the right sign. Ten widths in GaN were within 11% on average, but their order was unreliable.", "cross_sections": "Missed badly. 30 of 44 got a value. The 16 that release under three times their relaxation energy were off by a median factor of 10, and by up to 10⁵. The other 14 were off by a median factor of about 6,000, and by up to 10¹⁰ or more, nearly all too low, as were all 7 at attractive centres.", "barriers": "Missed. The cross-sections' own had a value for only 11, which missed by 0.02 eV on average, or as much as their size. Of the 16 classical barriers on the curves, 8 were under 0.1 eV, and the rest were 0.12 to 2.3 eV. So a high barrier or a small cross-section here doesn't show that the real capture is slow."}, "known_error": "A random sample, of 69 levels of 25 defects, was repeated in HSE06 in a cell about twice as large, at one k-point. In gaps over 2 eV the levels moved by 0.3% of the gap on average, the relaxation energies by 1.5% of their mean and the barriers by 5% of theirs. In narrower gaps those were 1.3%, 7% and 27%, the last mostly in a few cases. Cross-sections typically moved under twofold, but at worst by over 10⁵ (in Ge). By the later, fuller set of those repeats, about one in nine distances between the minima, and one in seven Huang–Rhys factors, moved by 10% or more. Searching 26 crossings in all coordinates changed their barriers by about 20% of their mean, and lowered 5 by over 0.1 eV. In a small cell, VASP's HSE06 repeated 172 sums of the two relaxation energies to 0.3% of their mean in the wider gaps, and to 0.5% in the narrower. In one more it ended in another electronic state, and was 55% higher. A barrier that rests on an extended curve is rough. Searching 61 defects again, with three times the random moves, found a lower state at 7 of their 183 stable charges (4%).", "definitions": "Q is the mass-weighted distance along the straight line from the higher charge's minimum (x = 0) to the lower's (x = 1). A charge's relaxation energy is its energy at the other's structure above its own minimum. Its phonon energy is from the cell's curvature along Q about that minimum, and its Huang–Rhys factor counts the phonons in its relaxation. A barrier on the curves is the least classical energy at which the two states meet, with the carrier at its band's edge. Tunnelling or a crossing off the line can make a real activation energy far lower, and a repulsive centre's field adds to it. Marcus's is (released − λ)²/4λ, for the mean relaxation energy λ, where the two are within twofold. A capture is inverted if it releases more than the final charge's relaxation energy. Light's energies are vertical ones, between the level and that band's edge. They're given where they lie in the gap and both charges keep the carrier on the defect, and don't show that it glows. A width is at half height, for a Gaussian. It takes one vibration along the line for all those in the cell, and so is narrower than they would give wherever soft and stiff ones both take part. A cross-section is for direct capture by many phonons alone, into one final structure, and is the coefficient over √(3kT/m), with the density-of-states mass. It leaves out capture through excited or hydrogen-like states, other vibrations, Auger capture and light, so a real one can be far larger. The carrier is taken to be in its band, though many oxides trap holes by themselves. A host's atom between the sites, with an empty site beside it, has sometimes just swung aside by about 1 Å, with its bonds whole. A small v is a vacancy.", "notes_with_values_in_HSE06_unless_they_name_another_method": ["Some of these results are doubtful; see the notes after them."], "band_gap_eV": {"HSE06": 7.82, "DD-r²SCAN": 10.58, "HISS": 8.97, "r²SCAN": 6.61}, "level_above_valence_band_eV": {"HSE06": 0.19, "DD-r²SCAN": 1.84, "HISS": 0.71, "r²SCAN": -0.18}, "distance_between_the_minima_u½Å": {"HSE06": 2.31, "DD-r²SCAN": 2.45, "HISS": 2.43, "r²SCAN": 0.63}, "longest_move_of_an_atom_Å": {"HSE06": 0.17, "DD-r²SCAN": 0.2, "HISS": 0.19, "r²SCAN": 0.03}, "part_of_each_relaxation_energy_from_ions_beyond_the_cell_eV": 0.33, "states": [{"charge": 1, "net_spin_μB": 2, "structure_in_HSE06": "One Ga lies on a 4-fold site of Si, with 4 O at 1.74 to 1.94 Å.", "relaxation_is_a_rough_one_from_an_extended_curve_in": "HSE06 and HISS", "relaxation_energy_eV": {"HSE06": 0.94, "DD-r²SCAN": 1.47, "HISS": 1.35, "r²SCAN": 0.37}, "phonon_energy_meV": {"HSE06": 32, "DD-r²SCAN": 38, "HISS": 37, "r²SCAN": 29}, "Huang_Rhys_factor": {"HSE06": 22.0, "DD-r²SCAN": 32.0, "HISS": 30.0, "r²SCAN": 4.0}}, {"charge": 0, "net_spin_μB": 1, "structure_in_HSE06": "One Ga lies on a 4-fold site of Si, with 4 O at 1.76 to 2.00 Å.", "relaxation_energy_eV": {"HSE06": 1.17, "DD-r²SCAN": 1.72, "HISS": 1.65, "r²SCAN": 0.39}, "phonon_energy_meV": {"HSE06": 42, "DD-r²SCAN": 49, "HISS": 48, "r²SCAN": 36}, "Huang_Rhys_factor": {"HSE06": 23.0, "DD-r²SCAN": 31.0, "HISS": 30.0, "r²SCAN": 4.4}}], "electron_capture": {"reaction": "Ga_Si(+1) + e⁻ → Ga_Si(0)", "centre": "attractive", "energy_released_eV": {"HSE06": 7.64, "DD-r²SCAN": 8.74, "HISS": 8.26, "r²SCAN": 6.79}, "barrier_rests_on_an_extended_curve_in": "HSE06, DD-r²SCAN, HISS and r²SCAN", "barrier_on_the_curves_eV": {"HSE06": "over 2.5", "DD-r²SCAN": "over 2.5", "HISS": "over 2.5", "r²SCAN": "over 2.5"}, "Marcus's_barrier_eV": {"HSE06": "over 2.5", "DD-r²SCAN": "over 2.5", "HISS": "over 2.5", "r²SCAN": "over 2.5"}, "emitted_light_eV": {"HSE06": 6.47, "DD-r²SCAN": 7.02, "HISS": 6.61, "r²SCAN": 6.4}, "its_width_at_0_K_eV": {"HSE06": 0.57, "DD-r²SCAN": 0.74, "HISS": 0.71, "r²SCAN": 0.49}, "absorbed_light_that_frees_the_carrier_eV": {"DD-r²SCAN": 10.22}, "doubts_on_the_cross_section": "In HSE06 the capture releases over three times its relaxation energy, where one vibration gives far too little, and other routes usually take over. An attractive centre often captures much faster through its hydrogen-like states.", "direct_multiphonon_cross_section_at_300_K_cm²": {"HSE06": "under 1e-24", "DD-r²SCAN": "under 1e-24", "HISS": "under 1e-24", "r²SCAN": "under 1e-24"}, "in_HSE06": {"coupling_eV_per_u½Å": 0.0044, "coupling_taken_at": "Ga_Si(+1)", "Sommerfeld_factor_at_300_K": 25.0}}, "hole_capture": {"reaction": "Ga_Si(0) + h⁺ → Ga_Si(+1)", "centre": "neutral", "energy_released_eV": {"HSE06": 0.19, "DD-r²SCAN": 1.84, "HISS": 0.71, "r²SCAN": -0.18}, "barrier_rests_on_an_extended_curve_in": "HSE06, DD-r²SCAN and HISS", "barrier_on_the_curves_eV": {"DD-r²SCAN": 0.03, "HISS": 0.09}, "Marcus's_barrier_eV": {"HSE06": 0.18, "DD-r²SCAN": 0.01, "HISS": 0.1, "r²SCAN": 0.21}, "emitted_light_eV": {"DD-r²SCAN": 0.36}, "absorbed_light_that_frees_the_carrier_eV": {"HSE06": 1.35, "DD-r²SCAN": 3.56, "HISS": 2.36, "r²SCAN": 0.21}, "direct_multiphonon_cross_section_at_300_K_cm²": {"HSE06": 3.1e-17, "DD-r²SCAN": 5.6e-15, "HISS": 6.6e-16, "r²SCAN": 1.7e-19}, "its_range_among_the_hybrids_in_decades": 2.3, "in_HSE06": {"coupling_eV_per_u½Å": 0.021, "coupling_taken_at": "Ga_Si(+1)", "Sommerfeld_factor_at_300_K": 1.0, "coefficient_at_300_K_cm³_per_s": 1.8e-10, "cross_section_cm²": {"150 K": 5.5e-18, "450 K": 8.5e-17}, "its_activation_energy_near_300_K_eV": 0.07}}, "agreement_between_methods": {"the_level_lies": {"in the gap's lower half": "HSE06, DD-r²SCAN and HISS", "outside the gap": "r²SCAN"}, "the_lower_barrier_on_the_curves_is": {"the hole's": "HSE06, DD-r²SCAN, HISS and r²SCAN"}, "the_electron's_capture_is": {"inverted": "HSE06, DD-r²SCAN, HISS and r²SCAN"}, "the_hole's_capture_is": {"not inverted": "HSE06, HISS and r²SCAN", "inverted": "DD-r²SCAN"}, "range_of_λ_among_the_hybrids_as_percent_of_its_mean": 39}, "atoms_in_HSE06": {"orbital_that_takes_the_carrier": "By Löwdin's projections at x = 0.5 and one k-point, which can make like atoms differ, it has 53% on O3 (mostly p), 12% on O6 (mostly p), 10% on O2 (mostly p) and 6% on O7 (mostly p), and 7% on the half of the atoms that is furthest from the defect.", "bonds_and_near_distances_that_change_most_Å_from_+1_to_0": ["O3–Ga1 1.895 → 1.757", "Si1–O3 1.690 → 1.587", "O4–Ga1 1.936 → 2.000", "O6–Si2 1.640 → 1.601", "Si1–O5 1.583 → 1.617", "Si1–O7 1.585 → 1.618"], "columns": "atom | place at x = 0, in Å from the defect's middle | move to x = 1, in Å | moments at x = 0 and 1, in μB | Bader charges likewise", "nearest_atoms": ["Ga1 | 0.00 0.00 0.00 | -0.09 -0.14 -0.01 | 0.03 0.01 | 2.05 2.05", "O1 | 1.67 -0.23 -0.44 | -0.04 0.08 0.01 | 0.00 0.00 | -1.49 -1.52", "O2 | -1.20 0.66 -1.09 | 0.04 0.05 -0.06 | 0.08 0.04 | -1.45 -1.50", "O3 | -0.68 -1.55 0.85 | 0.00 -0.03 -0.04 | 0.73 0.01 | -0.94 -1.52", "O4 | -0.10 1.22 1.50 | -0.06 0.02 -0.07 | 0.76 0.80 | -0.91 -0.90", "Si1 | -1.78 -2.03 2.04 | 0.11 0.02 -0.07 | 0.02 0.00 | 3.34 3.34", "O5 | -2.60 -0.79 2.59 | 0.03 -0.01 -0.04 | 0.01 0.00 | -1.66 -1.68", "O6 | -0.72 -2.57 3.10 | -0.08 -0.01 0.11 | 0.10 0.00 | -1.59 -1.68", "O7 | -2.68 -3.09 1.28 | 0.03 -0.07 0.09 | 0.04 0.00 | -1.64 -1.67", "Si2 | -0.14 -3.96 3.75 | -0.05 0.02 0.03 | 0.00 0.00 | 3.35 3.35"]}, "curves_in_HSE06": {"columns": "x | Q in u½Å | the cell's energy in eV above its own minimum, of Ga_Si(+1) | of Ga_Si(0). Brackets mark a point that the curve leaves out, as one charge's electrons are changing their state there or before it, and a dash one that wasn't obtained.", "points": ["-1.93 | -4.47 | 2.593 | –", "-1.42 | -3.28 | 1.400 | –", "-0.94 | -2.17 | 0.604 | (1.958)", "-0.48 | -1.12 | 0.158 | (1.392)", "0.00 | 0.00 | 0.000 | 0.833", "0.25 | 0.58 | 0.039 | 0.530", "0.50 | 1.15 | 0.141 | 0.256", "0.75 | 1.73 | (0.266) | 0.067", "1.00 | 2.31 | (0.379) | 0.000", "1.36 | 3.15 | (0.599) | 0.158", "1.71 | 3.94 | – | 0.617", "2.04 | 4.72 | – | 1.416", "2.39 | 5.52 | – | 2.617"]}, "repeats": {"HSE06_in_72_sites_at_one_k_point": {"note": "A relaxation energy is a rough one, from an extended curve.", "level_above_valence_band_eV": 0.16, "distance_u½Å": 2.06, "relaxation_energies_eV": [0.98, 1.18], "barriers_eV": {"electron": "over 2.5"}}}, "host_crystal": {"primitive_cell_Å": ["4.9192 0.0000 0.0000", "-2.4596 4.2602 0.0000", "0.0000 0.0000 5.4160"], "supercell_matrix": [[-2, 1, 0], [-2, -3, 0], [2, 1, 2]], "nearest_image_Å": 13, "means_over_directions_in_r²SCAN": {"optical_permittivity": 2.4, "static_permittivity": 4.5, "mean_longitudinal_optical_phonon_meV": 124}, "masses_of_one_band_and_valley_in_HSE06": {"electron": {"density_of_states": 0.49, "harmonic_mean": 0.49}, "hole": {"density_of_states": 4.2, "harmonic_mean": 3.0}}}, "notes_on_the_results": {"notes_with_values_in_HSE06_unless_they_name_another_method": ["This Ga_Si(0) lies 0.02 eV above the lowest that was found at that charge. The level between the two charges' lowest states is at 0.16 eV from the valence band's edge.", "In r²SCAN the level lies outside the gap, so one of the two charges would give up its carrier to a band.", "A level that involves a strongly relaxed state can depend on the cell. "]}, "run_times": ["HSE06 relaxation and search for lower electronic states in our DFT code, 3 runs (144 atoms): 23 to 33 s each on one H200.", "HSE06 in our DFT code: both charges' relaxations, the points of both curves, and the searches for lower electronic states, 2 runs (72 to 144 atoms): 131 to 225 s each on one H200.", "HSE06 relaxation of the perfect supercell, and band edges in the primitive cell, in our DFT code, 2 runs (72 to 144 atoms): 14 to 15 s each on one H200.", "HSE06 electron–phonon couplings with the band edges in our DFT code (144 atoms): 139 s on one H200.", "DD-r²SCAN in our DFT code: both charges' relaxations, the points of both curves, and the searches for lower electronic states (144 atoms): 322 s on one H200.", "DD-r²SCAN relaxation of the perfect supercell, and band edges in the primitive cell, in our DFT code (144 atoms): 14 s on one H200.", "HISS in our DFT code: both charges' relaxations, the points of both curves, and the searches for lower electronic states (144 atoms): 217 s on one H200.", "HISS relaxation of the perfect supercell, and band edges in the primitive cell, in our DFT code (144 atoms): 24 s on one H200.", "r²SCAN in our DFT code: both charges' relaxations, the points of both curves, and the searches for lower electronic states (144 atoms): 346 s on 32 vCPUs (AMD EPYC).", "r²SCAN relaxation of the perfect supercell, and band edges in the primitive cell, in our DFT code (144 atoms): 10 s on 32 vCPUs (AMD EPYC)."]}